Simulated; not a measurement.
{"formula": "Ni6Cu5As", "space_group": "Immm", "property": "optical response and colour of a metal", "method": {"name": "r²SCAN", "program": "dft", "known_error": "In our tests on 21 metals, its reflectance near 633 nm missed the measured one by 4 percentage points in the median, but by 19 to 28 in copper, TiN and AuAl₂, and in an earlier test by 38 in VN."}, "notes": ["The spectrum is that of independent particles, without local fields or spin–orbit coupling. The free electrons' damping isn't calculated, but taken as 0.1 eV. The transitions between bands are smeared by 0.1 eV, and their lifetimes, which would smooth peaks and dips, are left out.", "A reflectance is a flat surface's at normal incidence, and the colour is that of its mirror reflection in daylight. They and ε are means over polarisations. The film is free-standing and has that mean ε, and the sunlight is AM1.5G. The sphere is far smaller than the wavelength, and a value for a range is a mean over photon energy.", "r²SCAN puts the filled d bands of Cu too high, so any transitions from them begin too low, in a true metal by some tenths of an eV.", "The lowest plasmon is taken as the first energy at which ε₁ rises through zero with an ε₂ under 2, or under 5 if that zero is sharp."], "values": {"unscreened_plasma_energy_of_free_electrons_eV": 4.64, "least_unscreened_plasma_energy_over_polarisations_eV": 3.94, "polarisation_of_plasmon_and_onset": "along b", "lowest_plasmon_eV": null, "interband_onset_eV": null, "reflectance_percent": {"450 nm": 53, "550 nm": 60, "633 nm": 63, "650 nm": 63}, "permittivity_at_633_nm": {"ε1": -8.4, "ε2": 18}, "interband_ε2": {"0.5 eV": 63, "0.75 eV": 47, "1 eV": 39, "1.25 eV": 34, "1.5 eV": 27, "2 eV": 17, "3 eV": 10, "5 eV": 6.8}, "plasmonic_quality_−ε1/ε2_at_633_nm": 0.46, "colour_CIELAB": {"L*": 82, "a*": 0, "b*": 6, "C*": 6}, "sunlight_absorbed_by_an_opaque_piece_percent": 35, "daylight_through_a_10_nm_film_percent": 27, "width_of_hyperbolic_range_eV": 0.0, "absorption_of_a_small_sphere_in_water_um2_per_um3": {"400 to 700 nm": 20, "700 to 1350 nm": 4.4}, "mean_interband_ε2_from_800_to_2500_nm": 41}, "structure": {"cell": {"a": 3.747, "b": 6.424, "c": 11.066}, "sites": [["Ni", "4g", 0, 0.2714, 0], ["Ni", "8l", 0, 0.238, 0.3369], ["Cu", "2b", 0, 0.5, 0.5], ["Cu", "4i", 0, 0, 0.1589], ["Cu", "4j", 0.5, 0, 0.3152], ["As", "2c", 0.5, 0.5, 0]], "relaxed_in": "r²SCAN", "starting_structure": "a calculated one from the Alexandria database"}, "ground_state": {"method": "r²SCAN", "program": "dft", "energy_above_hull_meV_per_atom": 43, "magnetic_order": "none"}, "notes_on_the_results": {"notes": ["The free electrons' plasma energy is 4.64 eV (4.2 along a, 5.6 along b and 3.9 along c). The plasmon is given for light polarised along b, where the crystal conducts best. That polarisation's ε₁ first rises through zero at 4.28 eV, but with an ε₂ of 5.8 that is too damped to count as a plasmon. That polarisation has no plasmon up to 24 eV.", "Up to 8 eV, the mean ε₂ of the transitions between bands has a local peak of 7.7 at 5.6 eV. For light polarised along b, the ε₂ of the transitions between bands is already over 1 at 0.3 eV, the lowest energy that is looked at, so no onset is given.", "The absorption of a small sphere of it in water has no strong, clear peak between 0.5 and 5 eV, but rises to 55 μm² per μm³ by 5 eV. The sphere's plasmon needs ε₁ near −3.5 and a small ε₂.", "From 4.21 eV to 4.41 eV, ε₁ is negative for one polarisation and positive for another, and that is the widest of several such stretches. But to count as hyperbolic it has to be larger in size than ε₂ in both, and no such range is 0.05 eV wide. Within that stretch it comes nearest at 4.35 eV, where ε is 0.22 + 6.5i along a, 0.29 + 5.9i along b and −0.28 + 6.0i along c."]}, "run_times": {"this_property": ["r²SCAN single point with independent-particle optics (12 atoms, 480 k-points, 240-point k-mesh for the optics, 186 bands, k·p interpolation between the k-points): 3.6 min on 4 vCPUs (Intel Xeon)."]}}